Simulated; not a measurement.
{"formula": "Co2PdRhO6", "space_group": "R3", "property": "electronic permittivity and Born charges", "method": {"name": "HSE06 perturbation theory, with the ions held, on the structure from r²SCAN+U (U = 2.3 eV on Co), in its magnetic order", "program": "dft", "known_error": "In our tests of HSE06 on 15 magnetic insulators, beside four in which it gave no value or didn't finish, the electronic permittivity was typically 6% from the measured one, and no crystal's mean error was much over 10%, except in two compounds of Eu, whose values were 20 and 51% too high."}, "notes": ["The indices and the reflectance, at normal incidence, hold well below the gap and above the vibrations, and the polarisability is by Clausius and Mossotti's relation. A single permittivity is a mean over directions, and the single index and the reflectance follow from the mean electronic permittivity. The principal indices are listed lowest first, and the birefringence is their spread.", "Tensors have x along a and y in the plane of a and b, and a Born tensor is that of the atom at its site's listed position, with a row for each direction of the field. An element's sites are numbered in the structure's order.", "The structure's stability wasn't tested in HSE06.", "The remaining notes are on the crystal's structure and ground state.", "In our tests on oxides, the gap in r²SCAN with a U missed measured ones by 0.5 eV on average, and was about as often too wide as too narrow.", "r²SCAN+U can choose the wrong magnetic order, or give one to a crystal that really has none."], "caution": "Some of these results are doubtful; see the notes after them.", "values": {"electronic_permittivity": 10.7, "refractive_index": 3.27, "principal_refractive_indices": [3.189, 3.189, 3.417], "birefringence": 0.227, "reflectance_below_the_gap": 0.282, "electronic_polarisability_Å3_per_formula_unit": 18.2, "electronic_permittivity_tensor": [[10.2, 0, 0], [0, 10.2, 0], [0, 0, 11.7]], "born_charges_e": [{"site": "Co1", "mean": 2.29, "tensor": [[2.03, 0.14, 0], [-0.14, 2.03, 0], [0, 0, 2.81]]}, {"site": "Co2", "mean": 2.3, "tensor": [[2.3, 0.32, 0], [-0.32, 2.3, 0], [0, 0, 2.29]]}, {"site": "Pd", "mean": 3.83, "tensor": [[3.13, 0.67, 0], [-0.67, 3.13, 0], [0, 0, 5.22]]}, {"site": "Rh", "mean": 1.52, "tensor": [[1.81, -1.24, 0], [1.24, 1.81, 0], [0, 0, 0.93]]}, {"site": "O1", "mean": -1.76, "tensor": [[-0.9, 0.51, -0.23], [0.51, -2.4, -0.74], [-0.65, -0.89, -1.98]]}, {"site": "O2", "mean": -1.55, "tensor": [[-1.19, -0.12, 0.57], [-0.19, -1.69, -0.95], [0.68, -0.89, -1.77]]}]}, "structure": {"cell": {"a": 5.053, "c": 13.584}, "sites": [["Co", "3a", 0, 0, 0], ["Co", "3a", 0, 0, 0.4866], ["Pd", "3a", 0, 0, 0.1952], ["Rh", "3a", 0, 0, 0.6893], ["O", "9b", 0.0001, 0.706, 0.0893], ["O", "9b", 0.0128, 0.3653, 0.2632]], "relaxed_in": "r²SCAN+U (U = 2.3 eV on Co)", "starting_structure": "a calculated one from the Alexandria database"}, "ground_state": {"method": "r²SCAN+U", "program": "dft", "energy_above_hull_meV_per_atom": 76, "magnetic_order": "ferromagnetic"}, "notes_on_the_results": {"notes": ["Where the gap without exact exchange is narrow or closed, as it is here, HSE06's electronic permittivity can be far off."]}, "run_times": {"this_property": ["HSE06 single point (10 atoms, 98 k-points, spin-polarised): 1.7 min on 16 vCPUs (Intel Xeon).", "HSE06 DFPT permittivity and Born charges with their ground state (10 atoms, 98 k-points, further k-points of its own for the field's response, spin-polarised): 9.9 min on 16 vCPUs (Intel Xeon).", "Together these used 3.1 vCPU-hours."]}}